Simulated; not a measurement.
{"formula": "NaNpSn2I8", "space_group": "P2/m", "property": "Mössbauer parameters", "of": {"nucleus": "237Np"}, "method": {"name": "r²SCAN", "program": "dft", "known_error": "In our tests its isomer shifts missed 6 measured ones by 6 mm/s on average, of a range of 92."}, "notes": ["The parameters are for atoms at rest. They are calculated with harder PAW data than usual. Velocities are for the γ ray of 59.54 keV. They are calculated without the U, on the structure and in the magnetic order that r²SCAN+U gave. The coupling is eQVzz, for the ground level's tabulated quadrupole moment Q of +3886 mb (Stone, IAEA, INDC(NDS)-0833, 2021).", "The isomer shift is against NpAl₂, from the density at the nucleus by a straight line that is fitted to the measured shifts of 6 sites. So few sites, of which only one is in a metal, make the known error itself unsure. The one of Np(VI) was missed by 16 mm/s when it was left out of the fit. We haven't compared this nucleus's calculated couplings with measured ones.", "Spin–orbit coupling is left out, which can move the gradients at and beside Np, Sn and I. In our tests it moved some heavy elements' by next to nothing, and Bi's in Bi₂Se₃ by over half.", "The gradients are those of the magnetic state, whose order, uneven filling of the orbitals or slight distortion can give a site a gradient or an asymmetry that the structure's symmetry forbids.", "The remaining notes are on the crystal's structure and ground state.", "The ground state's moments on neptunium are the spins alone, without the orbital moments that spin–orbit coupling brings. The real moments on neptunium, and their order, may be quite different, or they may vanish.", "With spin–orbit coupling a gap in r²SCAN+U is usually too narrow, so it needn't be nearer the real one than the gap without.", "r²SCAN+U can choose the wrong magnetic order, or give one to a crystal that really has none."], "caution": "The crystal's structure or ground state is in some doubt; see the notes after the results.", "structure": {"cell": {"a": 7.293, "b": 9.213, "c": 7.726, "beta": 91.04}, "sites": [["Na", "1a", 0, 0, 0], ["Np", "1b", 0, 0.5, 0], ["Sn", "2l", 0.5, 0.2415, 0.5], ["I", "2m", 0.2598, 0, 0.6505], ["I", "2n", 0.2409, 0.5, 0.6671], ["I", "4o", 0.2496, 0.2531, 0.1541]], "relaxed_in": "r²SCAN+U (U = 1 eV on Np)", "starting_structure": "a calculated one from the Alexandria database"}, "values": {"sites": {"Np": {"isomer_shift_mm_per_s": 28, "quadrupole_coupling_mm_per_s": null}}}, "ground_state": {"method": "r²SCAN+U", "program": "dft", "energy_above_hull_meV_per_atom": 34, "magnetic_order": "ferromagnetic", "kind_of_order_is_decided_in_this_method": false}, "notes_on_the_results": {"notes": ["At Np the calculation gives a quadrupole coupling eQVzz of +7.37 mm/s, from Vzz = +3.77 at 72° to its shortest bond (to I) and η = 0.75, with Vzz in 10²¹ V/m².", "No quadrupole coupling is given as a value, since the f shell may be partly filled, and this calculation can't be relied on for which of its orbitals are filled.", "No hyperfine field is given, since at Np it usually comes mostly from the 5f electrons' orbital moment, which needs spin–orbit coupling.", "The remaining notes are on the crystal's structure and ground state.", "The magnetic order is undecided, since the lowest states are too close to rank with confidence. The spins lie 7.3 Å or more apart and hardly couple, so they would be paramagnetic at all but the lowest temperatures.", "The electrons with a U may settle in several states, and this is the lowest that a search found in this cell."]}, "run_times": {"this_property": ["r²SCAN single point (12 atoms, 24 k-points, spin-polarised): 5.5 min on 4 vCPUs (Intel Xeon).", "r²SCAN single point, 2 runs (12 atoms, 72 k-points, spin-polarised): 4.7 to 4.8 min each on 16 vCPUs (Intel Xeon).", "r²SCAN single point with electric field gradients (12 atoms, 72 k-points, spin-polarised, 800 eV cutoff): 5.0 min on 16 vCPUs (Intel Xeon).", "Together these used 4.2 vCPU-hours."]}}